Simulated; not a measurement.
{"formula": "CaTi(PO4)2", "space_group": "P-3m1", "property": "electric field gradients and quadrupole couplings", "method": {"name": "r²SCAN", "program": "dft", "known_error": "In our tests on 74 crystals, 83 quadrupole couplings of various elements lay typically 10% from the measured ones, and within 25% four times in five, though small ones can be far off."}, "notes": ["The gradients are for atoms at rest. Vzz is the tensor's principal value of largest size. A coupling is the size of eQVzz/h, for the isotope's tabulated quadrupole moment Q (Stone, IAEA, INDC(NDS)-0833, 2021). A site's number counts its element's sites in the structure's order.", "The remaining notes are on the crystal's structure and ground state.", "The gap in r²SCAN is typically 20 to 30% too narrow, by our tests."], "caution": "The crystal's structure or ground state is in some doubt; see the notes after the results.", "structure": {"cell": {"a": 5.109, "c": 6.492}, "sites": [["Ca", "1a", 0, 0, 0], ["Ti", "1b", 0, 0, 0.5], ["P", "2d", "1/3", "2/3", 0.2302], ["O", "2d", "1/3", "2/3", -0.0004], ["O", "6i", 0.1701, 0.8299, 0.3147]], "relaxed_in": "r²SCAN", "starting_structure": "a calculated one from the Alexandria database"}, "values": {"sites": {"Ca": {"Vzz_1e21_V_per_m2": -2.63, "asymmetry": 0.0, "isotope": "43Ca", "quadrupole_coupling_size_MHz": 2.6, "highest_NQR_line_MHz": 0.556}, "Ti": {"Vzz_1e21_V_per_m2": -0.89, "asymmetry": 0.0, "Vzz_axis": "along c", "isotope": "49Ti", "quadrupole_coupling_size_MHz": 5.33, "highest_NQR_line_MHz": 1.14}, "P": {"Vzz_1e21_V_per_m2": -4.05, "asymmetry": 0.0}, "O1": {"Vzz_1e21_V_per_m2": 7.17, "asymmetry": 0.0, "isotope": "17O", "quadrupole_coupling_size_MHz": 4.44, "highest_NQR_line_MHz": 1.33}, "O2": {"Vzz_1e21_V_per_m2": 9.46, "asymmetry": 0.24, "isotope": "17O", "quadrupole_coupling_size_MHz": 5.85, "highest_NQR_line_MHz": 1.74}}}, "ground_state": {"method": "r²SCAN", "program": "dft", "energy_above_hull_meV_per_atom": 54, "magnetic_order": "none"}, "notes_on_the_results": {"notes": ["The remaining notes are on the crystal's structure and ground state.", "Another structure of this formula, one built by analogy with a form of CaGeP₂O₈, in space group C2/c, lies 49 meV per atom below the crystal."]}, "run_times": {"this_property": ["r²SCAN single point with electric field gradients (12 atoms, 288 k-points): 13 s on 4 vCPUs (Intel Xeon)."]}}